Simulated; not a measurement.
{"formula": "YN", "space_group": "Fm-3m", "property": "band gap under pressure", "method": {"name": "r²SCAN, from cells of slightly less and more volume with the shape and atoms relaxed, at 0 K", "program": "dft", "known_error": "In our tests of r²SCAN on nine mostly stiff crystals without moments, the gap's dE/d ln V was on average 1.0 eV from the measured one and its dE/dP 7 meV per GPa, though a soft crystal's error per GPa can be many times that."}, "values": {"gap_slope_with_pressure_meV_per_GPa": -9.8, "gap_slope_with_log_volume_eV": 1.67, "least_direct_gap_slope_with_log_volume_eV": 2.51, "hydrostatic_bulk_modulus_GPa": 170}, "structure": {"cell": {"a": 4.896}, "sites": [["Y", "4a", 0, 0, 0], ["N", "4b", 0.5, 0.5, 0.5]], "relaxed_in": "r²SCAN", "starting_structure": "a measured one from the Crystallography Open Database"}, "ground_state": {"method": "r²SCAN", "program": "dft", "energy_above_hull_meV_per_atom": 0, "band_gap_eV": 0.58, "magnetic_order": "none"}, "notes_on_the_results": {"notes": ["With 2% less and more volume (steps of 0.02 in ln V), and the shape and atoms relaxed, the pressure changes by +3.53 and −3.25 GPa, which is a bulk modulus of 170 GPa.", "The r²SCAN gap changes by −34 meV when squeezed and by +32 meV when stretched, so dE/d ln V is 1.67 eV and dE/dP is −9.8 meV per GPa.", "The least direct gap changes by −52 meV when squeezed and by +48 meV when stretched, so its dE/d ln V is 2.51 eV and its dE/dP is −14.8 meV per GPa.", "The remaining notes are on the crystal's structure and ground state.", "At its size, the gap in r²SCAN is typically 20 to 40% too narrow, by our tests, and can be under half the real one."]}, "run_times": {"this_property": ["r²SCAN relaxation in a fixed cell, 3 runs (2 atoms, 11×11×11 k-mesh, 1 step): 2 to 4 s each on 4 vCPUs (Intel Xeon), summing to 10 s.", "r²SCAN single point with band energies, 3 runs (2 atoms, 9×9×9 k-mesh, bands at 48 k-points): 1 s each on 4 vCPUs (AMD EPYC), summing to 3 s.", "Together these used 52 vCPU-seconds."]}}